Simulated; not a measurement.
{"formula": "CuN3", "space_group": "I4_1/amd", "property": "relaxed structure and ground state", "method": {"name": "SCAN", "program": "VASP 6.6.1", "in_general": "The crystal is relaxed with density functional theory in VASP, a plane-wave PAW code, using SCAN, a meta-GGA functional, with spin. DFT starts from a learned potential's guess (PET-MAD or PET-OMat) where that lies near the starting structure, and from the starting structure too where the guess goes far. A few collinear magnetic orders are tried wherever a moment survives, and the relaxation keeps the starting symmetry unless such an order lowers it. All this is at 0 K, for perfectly ordered crystals, without zero-point energy, spin–orbit coupling, a Hubbard U or long-range dispersion forces. VASP gives the energies, forces and stresses, and our own optimiser moves the atoms and the cell, with the stress corrected for the finite cutoff."}, "structure": {"origin_choice": 2, "cell": {"a": 8.236, "c": 5.765}, "sites": [["Cu", "8c", 0, 0, 0], ["N", "8d", 0, 0, 0.5], ["N", "16h", 0, 0.0594, 0.6852]], "relaxed_in": "SCAN", "starting_structure": "a measured one from the Crystallography Open Database", "before_relaxation": {"space_group": "I4_1/a", "origin_choice": 2, "cell": {"a": 8.653, "c": 5.594}, "sites": [["Cu", "8c", 0, 0, 0], ["N", "8d", 0, 0, 0.5], ["N", "16f", 0.077, 0.077, 0.375]]}}, "values": {"volume_Å3_per_atom": 12.22, "density_g_per_cm3": 3.59, "formation_energy_eV_per_atom": 0.609, "band_gap_eV": 1.29, "least_direct_gap_eV": 1.29, "magnetic_order": "none"}, "measured": ["The calculation began from the structure of COD 2310148 (Wilsdorf, Acta Crystallographica, 1948, doi:10.1107/S0365110X48000314)."], "notes_on_the_results": {"notes": ["Relaxed CuN₃: space group I4_1/amd, 16 atoms in the primitive cell, 12.22 Å³ per atom, 3.59 g/cm³", "The crystal began in space group I4_1/a with 16 atoms in the primitive cell, and ended within 0.03 Å of this higher symmetry.", "Neighbours: Cu has 6 N (2 at 1.88 and 4 at 2.62 Å, the nearest two 180° apart) [2 more N at 2.88 Å]. N1 has 2 N at 1.17 Å (180° apart). N2 has 1 N at 1.17 Å and 3 Cu (1 at 1.88 and 2 at 2.62 Å). The shortest Cu–Cu distance is 3.25 Å.", "The strongest bonds, judged by their lengths, form chains, and the shortest contact between those is Cu–N at 2.62 Å.", "DFT ends in this structure both from the starting structure and from a learned potential's guess.", "Formation energy: 0.609 eV per atom, from fcc Cu (space group Fm-3m) and N₂ molecules.", "Magnetism: no moments survive from a start with parallel spins.", "Band gap (SCAN): 1.29 eV, direct, at Γ."]}, "run_times": {"this_calculation": ["The learned potential PET-MAD, first guess at the structure, which DFT may not use (16 atoms): 13 s on 4 vCPUs (Intel Xeon).", "VASP, SCAN single point, 2 runs (16 atoms, 32 k-points, spin-polarised, light settings): 5.8 to 6.4 min each on 4 vCPUs (AMD EPYC).", "The learned potential PET-OMat, finite-difference Hessian to precondition DFT's relaxation, 4 runs (16 atoms): 7 to 10 s each on 4 vCPUs (AMD EPYC), summing to 34 s.", "VASP, SCAN relaxation, 3 runs (16 atoms): from 4.7 min (3×3×3 k-mesh, 4 steps) to 10 min (32 k-points, 7 steps) on 16 vCPUs (AMD EPYC), summing to 24 min.", "VASP, SCAN relaxation, unconverged (16 atoms, 3×3×3 k-mesh, 26 steps): 35 min on 16 vCPUs (AMD EPYC).", "VASP, SCAN single point with band energies (16 atoms, 45 k-points, bands at 45 k-points): 3.7 min on 16 vCPUs (AMD EPYC).", "Together these used 18 vCPU-hours."]}}